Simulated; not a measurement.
{"formula": "LaYPtCu", "space_group": "Amm2", "property": "relaxed structure and formation energy", "method": {"name": "r²SCAN", "program": "our DFT code", "known_error": "On alloys and other crystals with few anions or none in our tests, it missed measured formation enthalpies by 0.05 eV per atom and volumes by 1.5% on average. Its competing phases and elements may have used any of our builds. Put on one zero, their energies agreed within 0.13 meV per atom in nine of ten, but about one magnetic run in fifty ended in another state."}, "notes": ["A learned potential took the relaxation's first steps, and DFT finished it. No distortion of lower symmetry was looked for, except any that an order of spins or orbitals brings, so the crystal may be unstable against one.", "The values with spin–orbit coupling rest on a further run, with no atom moved. All the others leave it out. In our tests on six compounds, our DFT code and VASP differed by 0.01 eV per atom on average in the coupling's effect on the formation energy.", "The hull is built from a list of measured and predicted phases of these elements, in the same method. Most of those were relaxed by a learned potential and then loosely by DFT, which in a few left the potential's cell as it was.", "In our tests the cohesive energies of 22 transition metals missed by 0.4 eV per atom on average, and a compound carries its elements' errors in proportion.", "The states at the Fermi level are averaged over about 0.1 eV.", "The formation energy is relative to double hcp La, hcp Y (ferromagnetic in r²SCAN, unlike the real metal; the moments lower that metal by about 40 meV per Y atom), fcc Pt and fcc Cu.", "Our list of phases has no other structure of this formula, so none was compared."], "structure": {"cell": {"a": 4.511, "b": 3.902, "c": 10.696}, "sites": [["La", "2a", 0, 0, 0], ["Y", "2b", 0.5, 0, 0.2752], ["Pt", "2a", 0, 0, 0.7191], ["Cu", "2b", 0.5, 0, 0.5672]], "relaxed_in": "r²SCAN", "before_relaxation": {"source": "a calculated one from the Alexandria database", "space_group": "Amm2", "cell": {"a": 4.556, "b": 3.882, "c": 10.784}, "sites": [["La", "2a", 0, 0, 0], ["Y", "2b", 0.5, 0, 0.2757], ["Pt", "2a", 0, 0, 0.7194], ["Cu", "2b", 0.5, 0, 0.5651]]}}, "values": {"formation_energy_eV_per_atom": -0.748, "energy_above_hull_meV_per_atom": 39, "cohesive_energy_eV_per_atom": 5.16, "band_gap_eV": 0.0, "states_at_fermi_level_per_eV_per_atom": 0.75, "unenhanced_sommerfeld_coefficient_mJ_per_K2_per_mol_of_atoms": 1.77, "density_g_per_cm3": 8.58, "volume_Å3_per_atom": 23.53, "magnetic_order": "none", "formation_energy_with_spin_orbit_eV_per_atom": -0.737, "band_gap_with_spin_orbit_eV": 0.0, "states_at_fermi_level_with_spin_orbit_per_eV_per_atom": 0.74, "dimensions_of_bonding": 3, "is_polar": true, "nearest_neighbours_Å": {"Pt–Cu": 2.78, "Y–Cu": 2.96, "La–Pt": 3.0}, "neighbours": {"La": "3 Pt (1 at 3.00 and 2 at 3.05 Å), 4 Cu at 3.07 Å, 6 Y (2 at 3.71 and 4 at 3.83 Å) and 2 La at 3.90 Å", "Y": "3 Cu (2 at 2.96 and 1 at 3.12 Å), 4 Pt at 3.04 Å and 6 La (2 at 3.71 and 4 at 3.83 Å)", "Pt": "2 Cu at 2.78 Å, 3 La (1 at 3.00 and 2 at 3.05 Å) and 4 Y at 3.04 Å", "Cu": "2 Pt at 2.78 Å, 3 Y (2 at 2.96 and 1 at 3.12 Å) and 4 La at 3.07 Å"}, "shortest_distances_of_other_pairs_Å": {"Y–Y": 3.9, "Pt–Pt": 3.9, "Cu–Cu": 3.9}, "lowest_mixture_of_other_formulas": [{"formula": "Y2PtCu", "space_group": "P2_1/m", "share_of_atoms": 0.5, "formation_energy_eV_per_atom": -0.838, "structure_is_from": "Alexandria"}, {"formula": "La4Pt3", "space_group": "R-3c", "share_of_atoms": 0.243, "formation_energy_eV_per_atom": -1.126, "structure_is_from": "Alexandria"}, {"formula": "LaCu2", "space_group": "P6/mmm", "share_of_atoms": 0.188, "formation_energy_eV_per_atom": -0.195, "structure_is_from": "the Materials Project"}, {"formula": "La7Pt3", "space_group": "P6_3mc", "share_of_atoms": 0.069, "formation_energy_eV_per_atom": -0.844, "structure_is_from": "the Materials Project"}], "energy_above_that_mixture_meV_per_atom": 39}, "notes_on_the_results": {"notes": ["No lower state came from starting with parallel spins."]}, "run_times": {"relaxation_and_ground_state": ["The learned potential PET-MAD, first guess at the structure, which DFT may not use (4 atoms): 9 s on 4 vCPUs (AMD EPYC).", "Our DFT code, r²SCAN single point, 4 runs (4 atoms): from 9 s (320 k-points, light settings) to 17 s (320 k-points, spin-polarised, light settings) on 4 vCPUs (AMD EPYC), summing to 54 s.", "Our DFT code, r²SCAN relaxation (4 atoms, 420 k-points, 5 steps): 25 s on 4 vCPUs (AMD EPYC).", "Our DFT code, r²SCAN relaxation (4 atoms, 2,352 k-points, 6 steps): 27 s on 16 vCPUs (AMD EPYC).", "Our DFT code, r²SCAN single point with band energies (4 atoms, 480 k-points, bands at 369 k-points): 23 s on 4 vCPUs (AMD EPYC).", "Our DFT code, r²SCAN single point with density of states (4 atoms, 1,755 k-points): 40 s on 4 vCPUs (AMD EPYC).", "Our DFT code, r²SCAN+SOC single point with density of states (4 atoms, 1,755 k-points): 30 s on 16 vCPUs (AMD EPYC).", "Together these used 25 vCPU-minutes."]}}